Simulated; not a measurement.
{"formula": "La2Cr2C3", "space_group": "C2/m", "property": "magnetic ground state among collinear orders", "method": {"name": "r²SCAN", "program": "dft", "known_error": "On metals of V to Ni other than oxides and halides in our tests, it told rightly whether a magnet has a net moment or is an antiferromagnet in 82 of 96, made strong magnets' net moments 14% too large on average, and gave moments to 13 of 22 that have no magnetic order. Its competing phases and elements may have used any of our builds. Put on one zero, their energies agreed within 0.13 meV per atom in nine of ten, but about one magnetic run in fifty ended in another state."}, "notes": ["The moments are spins alone, and a site's is that within a sphere whose radius is about 0.4 of its atom's shortest bond.", "A label such as C1 counts that element's sites, in the structure's order.", "r²SCAN puts the magnetic metals Cr, Fe and Co too low in energy beside many of their compounds, so one that has been made can seem unstable, most of all where that element is among its competing phases.", "Plain r²SCAN's moments in the antiferromagnetic metals that we tested were about right where the measured ones are large, but 1 to 2 μB too high where those are about 2 μB or less. Plain r²SCAN also gives moments, small or large, to many metals that have no magnetic order."], "caution": "Some of these results are doubtful; see the notes after them.", "structure": {"cell": {"a": 10.499, "b": 3.538, "c": 6.653, "beta": 122.26}, "sites": [["La", "4i", 0.4259, 0, 0.6657], ["Cr", "4i", 0.1993, 0, 0.0783], ["C", "2a", 0, 0, 0], ["C", "4i", 0.2069, 0, 0.7822]], "relaxed_in": "r²SCAN", "starting_structure": "a calculated one from the Alexandria database"}, "values": {"magnetic_order": "antiferromagnetic", "kind_of_order_is_decided_in_this_method": true, "net_moment_μB_per_formula_unit": 0.0, "site_moments_μB": {"Cr": [0.91, -0.91], "C1": [0.12, -0.12], "C2": [0.05, -0.05]}, "list_of_orders": [{"order": "the ground state's order (spins opposed in all of the Cr–Cr pairs at 2.53 Å, none at 3.72 Å, none at 5.44 Å and all at 5.49 Å)", "energy_meV_per_magnetic_atom": -25}, {"order": "spins opposed in all of the Cr–Cr pairs at 2.53 Å, none at 3.72 Å, all at 5.44 Å and all at 5.49 Å", "energy_meV_per_magnetic_atom": -20}, {"order": "spins opposed in none of the Cr–Cr pairs at 2.53 Å, all at 3.72 Å, all at 5.44 Å and all at 5.49 Å (0.3 μB on Cr)", "energy_meV_per_magnetic_atom": -1.9}, {"order": "spins opposed in none of the Cr–Cr pairs at 2.53 Å, none at 3.72 Å, all at 5.44 Å and none at 5.49 Å (0.3 μB on Cr)", "energy_meV_per_magnetic_atom": 0.0}, {"order": "parallel spins (0.2 μB on Cr)", "energy_meV_per_magnetic_atom": 0}]}, "ground_state": {"method": "r²SCAN", "program": "dft", "energy_above_hull_meV_per_atom": 42}, "notes_on_the_results": {"notes": ["By their coarse meshes of k-points, the list's energies can be several meV off.", "Another structure of this formula, one built by analogy with a form of Sm₂Cr₂C₃, in space group C2/m too but with its atoms arranged differently, lies 21 meV per atom below the crystal.", "Spins are opposed in all of the Cr–Cr pairs at 2.56 Å and in none at 3.54 Å.", "This is the lowest state found from 19 collinear starts. The list's distances and energies, per Cr, are from rougher runs with fewer k-points, on the structure relaxed from parallel spins. With the two compared states relaxed and with the full k-points, this state lies 31 meV per Cr below parallel spins. The list leaves out the state without moments, which lies at +0.4."]}}